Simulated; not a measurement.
{"material": "amorphous SiO₂/largely crystalline HfO₂ with an oxide layer of 75% Ac and 25% Eu", "family": "dipole layers between amorphous silica and largely crystalline hafnia", "design": {"dopant": "Eu", "codopant": "Ac", "share": 75}, "added_cations_1e14_per_cm2": {"Ac": 5.44, "Eu": 1.81}, "method": "Learned potentials made this structure. NEP89 quenched the two films, and PET-MAD relaxed them, and then, with every mass set to 25 u, melted the middle of the stack at 5000 K, held it at 3200 K for 4.5 ps, cooled it to 1400 K in 9 ps and then to 100 K, and relaxed it. r²SCAN in VASP at 420 eV (PAW, Γ point, dipole correction) then relaxed it for up to 12 steps, towards 0.12 eV/Å. Atoms tagged 0 stayed where the potentials put them, and those tagged 2 moved as one body. A threshold shift is the vacuum step of a blank, which is the same stack with a layer of HfO₂, less this stack's. The learned potential is poor for open 4f shells, so it melted Y in place of Eu, and only the DFT relaxation tells the two apart. There Eu is trivalent, with its 4f electrons held in the core, so their levels are left out of the gap. Our DFT code has no PAW file of Eu, Gd or Yb with 4f in the core, so VASP calculated these cells. The undoped ones are our DFT code's.", "check_against_measurements": "This method missed its check: for six elements, differences between mean shifts were 0.32 V off, where 0.25 was allowed and predicting no change gives 0.44. That supports a large change's direction, and not its size. The other quantities are unchecked. No measured shift was compared for Ac. No measured shift was compared for Eu.", "limits": "There is no silicon channel, gate metal or fixed charge, and the layer was put at the interface by hand. The potentials have no explicit long-range electrostatics. PET-MAD's energies favour large dipoles more than r²SCAN's do, so it probably exaggerates differences between layers. The slab's free faces can set its gap. The melt's height is fixed by an assumed volume for each oxide, which the added thickness mostly repeats.", "note": "This is one small glass. Its step scatters from glass to glass by 0.6 to 1.2 V, depending on the layer, so only the mean of many is a prediction. A state's shares are of its weight inside VASP's PAW spheres, and another division would give other shares.", "zero_of_the_shifts": "The blank only adds HfO₂ to HfO₂, which should shift nothing, yet its vacuum step lies 0.26 ± 0.05 V from that of the stack with no layer, for an unknown cause. So the zero of these shifts is unsure by about that much, and those from the blank were mostly more negative than the measured ones.", "threshold_shift_of_all_cells_V": {"mean": -0.591, "standard_error": 0.068, "cells": 127, "mean_from_the_stack_with_no_layer": -0.326}, "r2SCAN": {"vacuum_step_hafnia_less_silica_eV": -1.181, "slab_gap_eV": 3.731, "highest_filled_state_shares": {"O": 0.84, "Si": 0.0, "Hf": 0.03, "Ac": 0.08, "Eu": 0.06}, "lowest_empty_state_shares": {"O": 0.14, "Si": 0.0, "Hf": 0.86, "Ac": 0.0, "Eu": 0.0}, "threshold_shift_V": -1.205, "largest_force_left_eV_per_angstrom": 0.071, "dopants": {"Ac": {"effective_coordination_number": 5.9, "oxygen_bond_angstrom": 2.535, "share_of_its_oxygens_on_Si": 0.53, "share_of_its_oxygens_on_Hf": 0.6}, "Eu": {"effective_coordination_number": 4.98, "oxygen_bond_angstrom": 2.272, "share_of_its_oxygens_on_Si": 0.73, "share_of_its_oxygens_on_Hf": 0.27}}, "Si_O_Si_bridges": 38, "oxygens_on_one_Si": 19, "O_O_bonds": 0}, "structure_from_the_learned_potentials": {"cell_angstrom": [10.5, 10.5, 30.0], "elements": "O Si Si Si O O O Si O O O Si Si O Si O Si Si Si O Si O O Si O O O Si Si O O O O O Si O O Si O O Si O O O O Si O O Si O O O O Si O Si O O O Si Si O O Si O O O O O O O O Hf O O Hf O O O O Hf O O Hf Hf O Hf O O O Hf O Hf O O O O O Hf O Hf O O O Hf O O Hf O O Hf Hf O O Hf O O O O Hf Hf O O O O Hf O Hf O O Hf O O O Hf O O O Hf O Hf O O Hf Ac O Ac O Ac O O O O O Ac O O Ac O Eu Eu O O Ac", "tags": "11100011111001000110111001011001110001011000001100101011000001110010000121212211121221122211111221212111221211112122221122111122221211222222112111111111111111111111", "positions_angstrom": [[5.952, 0.715, 15.786], [2.932, 3.811, 11.248], [6.362, 7.365, 9.316], [1.159, 3.825, 6.108], [6.919, 7.622, 6.124], [6.469, 1.469, 6.345], [10.491, 3.969, 9.943], [9.43, 3.69, 11.179], [0.807, 7.884, 12.382], [4.254, 8.291, 20.559], [4.296, 0.092, 11.231], [8.874, 3.632, 6.434], [10.361, 4.846, 8.609], [3.48, 0.586, 16.506], [3.841, 4.795, 5.912], [1.033, 4.197, 7.695], [7.846, 0.888, 7.023], [8.215, 1.177, 10.108], [4.157, 9.353, 10.18], [4.77, 3.497, 5.513], [8.207, 5.913, 15.202], [9.792, 0.8, 10.198], [5.803, 9.892, 13.17], [8.081, 8.376, 7.008], [1.217, 0.791, 8.345], [7.829, 7.136, 16.198], [1.856, 8.238, 7.526], [4.29, 10.401, 12.859], [0.514, 10.485, 9.572], [8.982, 2.022, 6.727], [10.392, 9.069, 8.978], [7.061, 4.804, 15.041], [5.518, 8.55, 10.026], [8.944, 6.618, 13.903], [2.26, 1.358, 7.242], [3.602, 4.779, 7.511], [3.718, 9.927, 8.735], [1.11, 6.834, 17.59], [2.317, 4.683, 5.32], [8.224, 2.759, 10.536], [4.509, 1.375, 15.535], [7.567, 8.204, 8.567], [1.594, 2.268, 6.093], [10.159, 4.002, 5.482], [4.715, 6.122, 5.59], [6.066, 3.047, 6.396], [8.382, 9.301, 13.044], [7.374, 0.284, 11.165], [0.318, 7.854, 8.001], [0.245, 6.421, 8.775], [3.057, 8.271, 10.76], [8.157, 9.908, 6.466], [3.977, 1.092, 13.946], [4.162, 3.597, 8.454], [10.226, 3.043, 12.425], [7.327, 0.019, 12.811], [7.372, 3.883, 5.872], [3.384, 2.216, 8.055], [7.768, 0.681, 8.608], [3.17, 9.232, 7.359], [5.41, 7.195, 6.6], [3.947, 3.938, 10.015], [7.0, 6.488, 10.453], [1.959, 8.842, 11.818], [5.585, 6.609, 8.115], [2.811, 0.039, 6.466], [1.321, 10.119, 10.957], [9.612, 7.793, 6.88], [8.996, 4.578, 7.756], [4.389, 8.449, 6.668], [5.712, 3.369, 7.968], [2.872, 9.524, 13.04], [4.141, 0.037, 24.252], [7.987, 7.292, 19.714], [5.614, 0.038, 22.867], [4.642, 0.055, 20.667], [2.849, 8.794, 24.624], [8.134, 7.036, 22.672], [0.602, 0.075, 18.48], [2.502, 7.256, 18.375], [0.296, 3.719, 16.718], [8.137, 3.537, 22.674], [2.804, 0.148, 19.785], [4.141, 3.537, 24.254], [6.725, 5.29, 23.158], [5.963, 3.9, 18.384], [6.015, 7.165, 20.29], [5.608, 7.038, 22.864], [0.042, 1.787, 24.675], [0.042, 8.788, 24.677], [9.764, 7.221, 20.692], [8.022, 3.312, 19.775], [0.659, 0.002, 20.457], [6.632, 1.513, 21.077], [10.39, 3.744, 18.741], [2.888, 0.038, 22.666], [5.289, 8.786, 24.68], [8.393, 9.896, 16.002], [9.393, 3.537, 24.255], [9.534, 1.295, 20.662], [1.475, 5.292, 23.153], [4.729, 2.962, 15.721], [9.174, 5.21, 11.668], [1.351, 2.096, 20.962], [1.478, 1.789, 23.151], [0.357, 7.04, 22.862], [8.983, 2.432, 16.454], [6.728, 1.787, 23.16], [4.335, 2.286, 20.648], [0.199, 10.477, 15.185], [9.818, 3.364, 20.617], [6.107, 3.406, 20.288], [5.613, 3.538, 22.868], [6.456, 5.294, 21.017], [1.478, 8.79, 23.15], [0.362, 0.039, 22.861], [0.04, 5.289, 24.677], [5.287, 5.289, 24.68], [1.63, 5.288, 21.046], [2.794, 3.579, 20.478], [9.391, 7.038, 24.254], [8.139, 0.031, 22.674], [8.288, 0.061, 18.408], [1.34, 8.488, 20.986], [3.936, 5.272, 19.972], [2.395, 1.144, 18.034], [2.886, 3.54, 22.67], [9.396, 0.035, 24.254], [8.1, 5.29, 24.628], [8.102, 1.79, 24.629], [2.728, 7.018, 20.367], [2.846, 5.294, 24.624], [9.505, 9.272, 20.681], [1.163, 3.571, 14.832], [6.727, 8.788, 23.158], [2.882, 7.047, 22.668], [0.361, 3.54, 22.862], [2.85, 1.79, 24.623], [4.138, 7.04, 24.253], [5.29, 1.787, 24.68], [7.925, 0.06, 20.344], [2.829, 3.042, 18.503], [8.1, 8.787, 24.63], [9.706, 0.604, 16.938], [8.818, 7.543, 11.388], [7.615, 1.405, 13.548], [6.525, 9.237, 17.169], [5.647, 10.479, 19.07], [8.175, 5.335, 18.33], [0.007, 6.816, 18.829], [2.43, 5.139, 11.88], [6.614, 9.039, 21.069], [9.454, 5.098, 15.967], [1.552, 5.322, 17.064], [4.192, 4.973, 17.365], [0.583, 7.656, 16.324], [2.593, 2.426, 11.837], [1.136, 1.499, 13.654], [0.985, 1.85, 16.813], [9.632, 8.599, 14.941], [7.132, 2.585, 15.255], [9.416, 5.299, 20.894], [5.749, 6.874, 18.365], [0.593, 5.321, 13.432]]}, "structure_after_r2SCAN": {"cell_angstrom": [10.5, 10.5, 30.0], "elements": "O Si Si Si O O O Si O O O Si Si O Si O Si Si Si O Si O O Si O O O Si Si O O O O O Si O O Si O O Si O O O O Si O O Si O O O O Si O Si O O O Si Si O O Si O O O O O O O O Hf O O Hf O O O O Hf O O Hf Hf O Hf O O O Hf O Hf O O O O O Hf O Hf O O O Hf O O Hf O O Hf Hf O O Hf O O O O Hf Hf O O O O Hf O Hf O O Hf O O O Hf O O O Hf O Hf O O Hf Ac O Ac O Ac O O O O O Ac O O Ac O Eu Eu O O Ac", "tags": "11100011111001000110111001011001110001011000001100101011000001110010000121212211121221122211111221212111221211112122221122111122221211222222112111111111111111111111", "positions_angstrom": [[5.937, 0.869, 15.773], [2.976, 3.838, 11.25], [6.354, 7.362, 9.318], [1.159, 3.825, 6.108], [6.919, 7.622, 6.124], [6.469, 1.469, 6.345], [10.498, 3.957, 9.928], [9.456, 3.712, 11.194], [0.807, 7.994, 12.423], [4.266, 8.405, 20.473], [4.317, 0.142, 11.189], [8.874, 3.632, 6.434], [10.361, 4.846, 8.609], [3.414, 0.726, 16.377], [3.841, 4.795, 5.912], [1.033, 4.197, 7.695], [7.846, 0.888, 7.023], [8.207, 1.213, 10.101], [4.172, 9.374, 10.182], [4.77, 3.497, 5.513], [8.213, 6.073, 15.186], [9.778, 0.81, 10.176], [5.798, 9.926, 13.141], [8.081, 8.376, 7.008], [1.217, 0.791, 8.345], [7.986, 7.346, 16.173], [1.856, 8.238, 7.526], [4.306, 10.484, 12.816], [0.505, 10.498, 9.57], [8.982, 2.022, 6.727], [10.392, 9.069, 8.978], [6.981, 5.039, 15.231], [5.526, 8.57, 10.0], [8.834, 6.701, 13.808], [2.26, 1.358, 7.242], [3.602, 4.779, 7.511], [3.718, 9.927, 8.735], [1.159, 6.976, 17.518], [2.317, 4.683, 5.32], [8.241, 2.788, 10.542], [4.5, 1.508, 15.466], [7.567, 8.204, 8.567], [1.594, 2.268, 6.093], [10.159, 4.002, 5.482], [4.715, 6.122, 5.59], [6.066, 3.047, 6.396], [8.388, 9.436, 13.003], [7.328, 0.326, 11.119], [0.318, 7.854, 8.001], [0.245, 6.421, 8.775], [3.075, 8.307, 10.79], [8.157, 9.908, 6.466], [4.032, 1.204, 13.871], [4.162, 3.597, 8.454], [10.249, 3.092, 12.453], [7.295, 0.111, 12.769], [7.372, 3.883, 5.872], [3.384, 2.216, 8.055], [7.768, 0.681, 8.608], [3.17, 9.232, 7.359], [5.41, 7.195, 6.6], [3.979, 3.962, 10.002], [6.961, 6.478, 10.457], [1.973, 8.919, 11.826], [5.585, 6.609, 8.115], [2.811, 0.039, 6.466], [1.349, 10.16, 10.922], [9.612, 7.793, 6.88], [8.996, 4.578, 7.756], [4.389, 8.449, 6.668], [5.712, 3.369, 7.968], [2.899, 9.606, 13.032], [4.131, 0.172, 24.14], [7.985, 7.45, 19.613], [5.603, 0.174, 22.755], [4.636, 0.189, 20.568], [2.838, 8.93, 24.512], [8.123, 7.172, 22.561], [0.6, 0.222, 18.412], [2.539, 7.425, 18.307], [0.32, 3.872, 16.668], [8.127, 3.673, 22.562], [2.803, 0.286, 19.701], [4.131, 3.673, 24.143], [6.715, 5.426, 23.046], [5.942, 3.973, 18.326], [6.035, 7.302, 20.195], [5.598, 7.174, 22.753], [0.032, 1.923, 24.563], [0.032, 8.924, 24.565], [9.763, 7.357, 20.555], [8.015, 3.426, 19.721], [0.667, 0.136, 20.369], [6.624, 1.63, 20.992], [10.406, 3.885, 18.692], [2.878, 0.174, 22.554], [5.279, 8.922, 24.568], [8.391, 10.132, 15.902], [9.383, 3.673, 24.143], [9.541, 1.43, 20.589], [1.465, 5.428, 23.041], [4.671, 3.101, 15.629], [9.2, 5.25, 11.622], [1.356, 2.226, 20.885], [1.468, 1.925, 23.04], [0.347, 7.176, 22.75], [9.013, 2.604, 16.422], [6.718, 1.923, 23.048], [4.326, 2.426, 20.579], [0.25, 10.614, 15.211], [9.809, 3.51, 20.53], [6.101, 3.519, 20.208], [5.603, 3.674, 22.756], [6.444, 5.429, 20.911], [1.467, 8.926, 23.038], [0.352, 0.175, 22.749], [0.03, 5.425, 24.566], [5.276, 5.424, 24.569], [1.612, 5.421, 20.961], [2.786, 3.711, 20.37], [9.381, 7.174, 24.142], [8.129, 0.167, 22.562], [8.314, 0.194, 18.351], [1.358, 8.628, 20.893], [3.907, 5.396, 19.888], [2.384, 1.261, 17.944], [2.876, 3.676, 22.559], [9.386, 0.171, 24.142], [8.089, 5.426, 24.516], [8.092, 1.926, 24.517], [2.744, 7.143, 20.278], [2.836, 5.429, 24.512], [9.512, 9.407, 20.603], [1.262, 3.782, 14.86], [6.716, 8.924, 23.046], [2.871, 7.183, 22.556], [0.35, 3.676, 22.75], [2.839, 1.926, 24.511], [4.128, 7.175, 24.141], [5.28, 1.923, 24.568], [7.95, 0.2, 20.272], [2.833, 3.138, 18.429], [8.089, 8.923, 24.519], [9.71, 0.767, 16.887], [8.766, 7.597, 11.384], [7.5, 1.534, 13.456], [6.565, 9.36, 17.104], [5.617, 10.624, 18.98], [8.124, 5.432, 18.248], [0.027, 6.984, 18.728], [2.466, 5.168, 11.87], [6.615, 9.183, 20.981], [9.493, 5.226, 15.856], [1.586, 5.44, 17.078], [4.188, 5.098, 17.27], [0.712, 7.758, 16.203], [2.648, 2.43, 11.788], [1.292, 1.656, 13.774], [0.987, 2.005, 16.755], [9.665, 8.732, 14.876], [7.136, 2.741, 15.221], [9.388, 5.446, 20.782], [5.758, 6.974, 18.288], [0.584, 5.463, 13.402]]}, "run_times": ["melt and quench of 2 cells with the learned potential PET-MAD, 64 runs (164 atoms): 3,180 to 7,196 s each on 4 vCPUs (AMD EPYC).", "r²SCAN relaxation in VASP, 128 runs (164 atoms): 1,221 to 12,076 s each on 16 vCPUs (AMD EPYC, Intel Xeon).", "HSE06 single point in VASP, 4 runs (164 atoms): 1,514 to 2,201 s each on 16 vCPUs (AMD EPYC)."]}